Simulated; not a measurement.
{"formula": "La3GeBi", "space_group": "Cmcm", "property": "electric field gradients and quadrupole couplings", "method": {"name": "r²SCAN+rVV10", "program": "dft", "known_error": "In our tests on 74 crystals, none a known magnet or with a U, 83 quadrupole couplings lay typically 10% from the measured ones, but small ones can be far off, and in four salts with nearly degenerate d orbitals Fe's Mössbauer splittings were mostly 1.6 to 3 times too large."}, "notes": ["The gradients are for atoms at rest. Vzz is the tensor's principal value of largest size. A coupling is the size of eQVzz/h, for the isotope's tabulated quadrupole moment Q (Stone, IAEA, INDC(NDS)-0833, 2021, and for Bi arXiv:2503.19488). A site's number counts its element's sites in the structure's order. The gradients are calculated with harder PAW data than usual, which can change the gradients at elements other than Bi by about a tenth.", "Spin–orbit coupling is left out, which can move the gradients at and beside Bi. In our tests it moved some heavy elements' by next to nothing, and Bi's in Bi₂Se₃ by over half.", "The gradients are those of the magnetic state, whose order, uneven filling of the orbitals or slight distortion can give a site a gradient or an asymmetry that the structure's symmetry forbids. Where it makes a site's atoms differ, the largest is given. An NQR line leaves out the hyperfine field of that order, which would split it.", "The remaining notes are on the crystal's structure and ground state.", "r²SCAN+rVV10 can give a metal moments that are too large, or that the real one lacks, and can choose the wrong order."], "caution": "Some of these results are doubtful; see the notes after them.", "structure": {"cell": {"a": 4.579, "b": 12.455, "c": 11.57}, "sites": [["La", "4c", 0, 0.0554, 0.25], ["La", "8f", 0, 0.3512, 0.0544], ["Ge", "4a", 0, 0, 0], ["Bi", "4c", 0, 0.7554, 0.25]], "relaxed_in": "r²SCAN+rVV10", "starting_structure": "a calculated one from the Alexandria database"}, "values": {"sites": {"La1": {"Vzz_1e21_V_per_m2": -15.6, "asymmetry": 0.17, "isotope": "139La", "quadrupole_coupling_size_MHz": 77.5, "highest_NQR_line_MHz": 16.6}, "La2": {"Vzz_1e21_V_per_m2": 13.7, "asymmetry": 0.03, "isotope": "139La", "quadrupole_coupling_size_MHz": 68.0, "highest_NQR_line_MHz": 14.6}, "Ge": {"Vzz_1e21_V_per_m2": 5.23, "asymmetry": 0.08, "isotope": "73Ge", "quadrupole_coupling_size_MHz": 24.8, "highest_NQR_line_MHz": 4.13}, "Bi": {"Vzz_1e21_V_per_m2": -18.1, "asymmetry": 0.42, "Vzz_axis": "along a", "isotope": "209Bi", "quadrupole_coupling_size_MHz": 185, "highest_NQR_line_MHz": 30.4}}}, "ground_state": {"method": "r²SCAN+rVV10", "program": "dft", "energy_above_hull_meV_per_atom": 66, "magnetic_order": "ferromagnetic", "kind_of_order_is_decided_in_this_method": false}, "notes_on_the_results": {"notes": ["By Löwdin's projections, Bi's p orbital along the axis of Vzz holds 1.30 electrons, and the two across it 1.25 each on average. These counts move charge from anions to cations, so they compare only between sites with like neighbours, and to about 0.03 electron. In our tests an imbalance of under 0.2 electron followed the gradient poorly.", "At La1, La2 and Ge, a coarser mesh of k-points may change the gradient by up to a quarter, or by 0.04 × 10²¹ V/m² where it is small.", "The remaining notes are on the crystal's structure and ground state.", "The magnetic order is undecided, since a rougher run with opposed spins, which are slight within the atomic spheres, ended near or below parallel spins and wasn't followed up."]}, "run_times": {"this_property": ["r²SCAN+rVV10 single point with electric field gradients, 2 runs (10 atoms, spin-polarised, 800 eV cutoff): 3.4 min (600 k-points) and 6.9 min (1,296 k-points) on 16 vCPUs (AMD EPYC).", "r²SCAN+rVV10 single point (10 atoms, 288 k-points, spin-polarised): 62 s on 16 vCPUs (AMD EPYC).", "Together these used 3.0 vCPU-hours."]}}